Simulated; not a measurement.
{"formula": "Ca3EuN2I2", "space_group": "P3m1", "property": "effective masses", "method": {"name": "r²SCAN without spin–orbit coupling or phonons, as the bare bands' conductivity masses, averaged over each edge's carriers at 300 K", "program": "The DFT code and BoltzTraP2 26.3.1", "known_error": "We have no test on magnets or on bands as narrow as its holes', whose masses depend strongly on the functional, and whose real carriers often hop as small polarons."}, "notes": ["A carrier's mass is the harmonic mean over directions.", "The distance to the next band is the least at one k-point, among the states within 0.1 eV of the edge.", "A density-of-states mass is that of one band with both spins which would hold as many carriers.", "The moments are held in their order, which a real crystal may have lost at 300 K. Another order, even of nearly the same energy, can halve or double a heavy mass.", "Values are capped at 50 mₑ. A heavier mass is only rough, and the interpolation's noise can make it far too light.", "r²SCAN puts europium's filled 4f states too high, so the holes here may be theirs where a real crystal's aren't.", "Coordinates of k are in the reciprocal axes of the conventional cell.", "The remaining notes are on the crystal's structure and ground state.", "r²SCAN can make the volume of a compound of divalent Eu 5% too small.", "r²SCAN puts europium's filled 4f states too high, so the real gap may be much wider than r²SCAN's.", "The ground state's two gaps alone don't show whether spin–orbit coupling has inverted the bands.", "With spin–orbit coupling a gap in r²SCAN is usually too narrow, unless the bands are inverted, so it needn't be nearer the real one than the gap without.", "r²SCAN can choose the wrong magnetic order, or give one to a crystal that really has none."], "caution": "Some of these results are doubtful; see the notes after them.", "structure": {"cell": {"a": 3.824, "c": 14.717}, "sites": [["Ca", "1a", 0, 0, 0], ["Ca", "1a", 0, 0, 0.3304], ["Ca", "1b", "1/3", "2/3", 0.4919], ["Eu", "1b", "1/3", "2/3", 0.8295], ["N", "1c", "2/3", "1/3", 0.41], ["N", "1c", "2/3", "1/3", 0.9172], ["I", "1a", 0, 0, 0.6561], ["I", "1b", "1/3", "2/3", 0.1636]], "relaxed_in": "r²SCAN", "starting_structure": "a calculated one from the Open Quantum Materials Database"}, "values": {"electron_mass_mₑ": 1.0, "electron_masses_by_direction_mₑ": {"in the ab plane": 0.69, "along c": 29}, "electron_density_of_states_mass_mₑ": 1.8, "effective_density_of_conduction_states_at_300_K_per_cm3": 6e+19, "conduction_bottom_at": "M", "distance_to_the_next_conduction_band_of_its_spin_eV": 0.64, "distance_to_the_conduction_bottom_of_the_other_spin_eV": 0.39, "hole_mass_mₑ": "over 50", "hole_masses_by_direction_mₑ": {"in the ab plane": "over 50", "along c": "over 50"}, "hole_density_of_states_mass_mₑ": 26, "effective_density_of_valence_states_at_300_K_per_cm3": 3.3e+21, "valence_top_at": "near k = (0.21, 0.21, 0.5)", "distance_to_the_next_valence_band_of_its_spin_eV": 0.0, "distance_to_the_valence_top_of_the_other_spin_eV": 1.98}, "ground_state": {"method": "r²SCAN", "program": "dft", "energy_above_hull_meV_per_atom": 5, "magnetic_order": "ferromagnetic", "kind_of_order_is_decided_in_this_method": false}, "notes_on_the_results": {"notes": ["Spin–orbit coupling, which is left out, takes much of r²SCAN's gap, so the real masses may be far from these, and even several times lighter.", "Holes, whose edge lies at a point near k = (0.21, 0.21, 0.5): 61 mₑ in the ab plane and 15000 along c, with a harmonic mean of 92. Their density-of-states mass, that of one band with both spins which would hold as many carriers as all their valleys do, is 25.7 mₑ. At the edge's own wavevector, the next band of its spin lies 0.10 eV lower. Among the states within 0.1 eV of the edge, that vertical distance falls to zero. The other spin's edge lies about 1.98 eV lower.", "The gap of these bands, 0.30 eV, is well under HSE06's, 1.66, so their edges may be other states than the real ones, or have other shapes.", "The remaining notes are on the crystal's structure and ground state.", "The magnetic order is undecided, since the lowest states are too close to rank with confidence."]}, "run_times": {"this_property": ["r²SCAN single point with band energies, 5 runs (8 atoms, 288 k-points, spin-polarised): from 17 s (bands at 125 k-points) to 68 s (bands at 320 k-points) on 16 vCPUs, summing to 3.3 min.", "BoltzTraP2, band interpolation and Boltzmann transport (8 atoms, 9 bands, 329 irreducible k-points): 11 s on 4 vCPUs (AMD EPYC).", "Together these used 53 vCPU-minutes."]}}